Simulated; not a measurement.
{"formula": "C5H7Cl3N2O", "space_group": "P2_1/c", "property": "spin–orbit splittings at the band edges", "method": {"name": "r²SCAN with spin–orbit coupling", "program": "dft", "known_error": "In our tests on 11 semiconductors with no atom heavier than tellurium, r²SCAN's split-off energies were typically 5% under the measured ones (in Carrier and Wei, arXiv:cond-mat/0403409), while its gaps are usually too narrow, and its spin splittings have had only one test against measurement (Sakano et al., arXiv:1205.3005)."}, "notes": ["The bands, and so the gap, were made self-consistent with spin–orbit coupling, with no atom moved.", "The crystal has an inversion, which with time reversal keeps every level twofold, so no band's spins are split.", "Coordinates of k are in the reciprocal axes of the conventional cell.", "The remaining notes are on the crystal's structure and ground state.", "In a crystal of molecules, the gap in r²SCAN+rVV10 was typically 35 to 45% narrower than by G₀W₀ in our tests."], "structure": {"cell": {"a": 6.57, "b": 16.8, "c": 7.71, "beta": 94.55}, "sites": [["C", "4e", 0.0197, 0.0219, 0.2309], ["C", "4e", 0.0433, 0.1656, 0.2553], ["C", "4e", 0.1183, 0.0915, 0.199], ["C", "4e", 0.1564, 0.5238, 0.1773], ["C", "4e", 0.2272, 0.5949, 0.1209], ["H", "4e", 0.0793, 0.5343, 0.6869], ["H", "4e", 0.0568, 0.2148, 0.7707], ["H", "4e", 0.1835, 0.7166, 0.1183], ["H", "4e", 0.2558, 0.2426, 0.1628], ["H", "4e", 0.3614, 0.6022, 0.0501], ["H", "4e", 0.432, 0.7009, 0.8335], ["H", "4e", 0.4531, 0.7376, 0.4839], ["O", "4e", 0.4775, 0.2174, 0.5658], ["N", "4e", 0.1259, 0.6623, 0.1553], ["N", "4e", 0.1247, 0.2359, 0.2255], ["Cl", "4e", 0.2446, 0.6598, 0.6149], ["Cl", "4e", 0.2804, 0.0633, 0.6329], ["Cl", "4e", 0.334, 0.0919, 0.0876]], "relaxed_in": "r²SCAN+rVV10", "starting_structure": "a measured one from the Crystallography Open Database"}, "values": {"r²SCAN_gap_without_the_coupling_eV": 2.65, "r²SCAN_gap_with_the_coupling_eV": 2.65, "valence_top_at": "near k = (0, 0, 0.46)", "conduction_bottom_at": "near k = (0, 0, 0.42)", "valence_spin_splitting_meV": 0, "valence_spin_splitting_coefficient_α_eV_Å": 0, "conduction_spin_splitting_meV": 0, "conduction_spin_splitting_coefficient_α_eV_Å": 0}, "ground_state": {"method": "r²SCAN+rVV10", "program": "dft", "energy_above_hull_meV_per_atom": 178, "magnetic_order": "none"}, "notes_on_the_results": {"notes": ["Without the coupling, neither edge is a threefold level that lies clear of the other bands, so no split-off energy is given."]}, "run_times": {"this_property": ["r²SCAN single point, 2 runs (72 atoms): 6 s (12 k-points) and 18 s (56 k-points) on 16 vCPUs (AMD EPYC).", "r²SCAN single point with band energies, 3 runs (72 atoms, 12 k-points): from 13 s (bands at 23 k-points) to 59 s (bands at 40 k-points) on 16 vCPUs, summing to 89 s.", "r²SCAN+SOC single point with band energies (72 atoms, 12 k-points, with a search for the band edges over many further k-points): 55 s on 16 vCPUs (Intel Xeon).", "Together these used 45 vCPU-minutes."]}}